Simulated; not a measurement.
{"formula": "In6SbO12", "space_group": "R-3", "property": "plasma frequency and Fermi velocity", "method": {"name": "r²SCAN", "program": "The DFT code and BoltzTraP2 26.3.1", "known_error": "In our tests on 28 metals, its plasma frequencies missed the measured ones by 13% in the median and were mostly too high, most of all in the magnets Fe and FeSn, at 1.7 and 2.6 times the measured."}, "notes": ["BoltzTraP2 interpolated the bands from 3352 irreducible k-points. The sums over the Fermi surface are at 300 K, without spin–orbit coupling. The plasma frequency is Drude's, unscreened. All electrons are taken to have one mean free path λ, which isn't calculated. Correlations that make electrons heavier are left out.", "These are the figures of the magnetic order that is given, and can change much with that order.", "The remaining notes are on the crystal's structure and ground state.", "r²SCAN can give a metal moments that are too large, or that the real one lacks, and can choose the wrong order."], "caution": "The crystal's structure or ground state is in some doubt; see the notes after the results.", "structure": {"cell": {"a": 9.501, "c": 8.965}, "sites": [["In", "18f", 0.0416, 0.2552, 0.6491], ["Sb", "3a", 0, 0, 0], ["O", "18f", 0.0271, 0.2195, 0.3969], ["O", "18f", 0.0312, 0.1926, 0.885]], "relaxed_in": "r²SCAN", "starting_structure": "a calculated one from the Alexandria database"}, "values": {"plasma_frequency_eV": 0.54, "rms_fermi_velocity_1e5_m_per_s": 0.63, "resistivity_times_mean_free_path_1e-16_ohm_m2": 118, "lowest_plasma_frequency_eV": 0.51, "highest_plasma_frequency_eV": 0.6, "resistivity_times_mean_free_path_along_best_axis_1e-16_ohm_m2": 101, "resistivity_times_mean_free_path_along_worst_axis_1e-16_ohm_m2": 129, "spin_polarisation_of_current_percent": -100}, "ground_state": {"method": "r²SCAN", "program": "dft", "energy_above_hull_meV_per_atom": 68, "magnetic_order": "ferromagnetic"}, "notes_on_the_results": {"notes": ["The plasma frequency is 0.51 eV in the ab plane and 0.60 along c, with a root mean square of 0.54.", "The resistivity times λ is 129 × 10⁻¹⁶ Ω m² in the ab plane and 101 along c, with a harmonic mean of 118.", "The mean plasma frequency is 0.02 eV for the majority spin and 0.54 eV for the minority spin, which add in squares. In these sums the two spins have 0.00 and 0.35 states per eV and atom. With one relaxation time, the current's spin polarisation is 100%, in favour of the minority spin.", "The remaining notes are on the crystal's structure and ground state.", "The ground state's Fermi level lies about 0.1 eV below a gap of about 1.9 eV, with 1 hole between them for every 19 atoms. The crystal's carriers and moments are those of holes in its anions' p bands. A functional without exact exchange spreads such holes too far, and so can a hybrid on the same symmetric structure. A real crystal would probably trap them, on single anions or in bonds between two, and not be a magnetic metal."]}, "run_times": {"this_property": ["r²SCAN single point with band energies, 15 runs (19 atoms, 432 k-points, spin-polarised): from 25 s (bands at 59 k-points) to 66 s (bands at 558 k-points) on 16 vCPUs (AMD EPYC), summing to 12 min.", "BoltzTraP2, band interpolation and Boltzmann transport, 4 runs (19 atoms, 14 bands): from 5 s (59 irreducible k-points) to 14 s (1,156 irreducible k-points) on 4 vCPUs (AMD EPYC), summing to 37 s.", "BoltzTraP2, band interpolation and Boltzmann transport (19 atoms, 14 bands, 3,352 irreducible k-points): 33 s on 32 vCPUs (Intel Xeon).", "Together these used 3.4 vCPU-hours."]}}